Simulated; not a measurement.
{"formula": "Sr2GeSi", "space_group": "Amm2", "property": "plasma frequency and Fermi velocity", "method": {"name": "r²SCAN", "program": "The DFT code and BoltzTraP2 26.3.1", "known_error": "In our tests on 28 metals, its plasma frequencies missed the measured ones by 13% in the median and were mostly too high, most of all in the magnets Fe and FeSn, at 1.7 and 2.6 times the measured."}, "notes": ["BoltzTraP2 interpolated the bands from 288 irreducible k-points. The sums over the Fermi surface are at 300 K, without spin–orbit coupling. The plasma frequency is Drude's, unscreened. All electrons are taken to have one mean free path λ, which isn't calculated. Correlations that make electrons heavier are left out."], "values": {"plasma_frequency_eV": 2.3, "rms_fermi_velocity_1e5_m_per_s": 4.64, "resistivity_times_mean_free_path_1e-16_ohm_m2": 45.4, "lowest_plasma_frequency_eV": 1.42, "highest_plasma_frequency_eV": 3.0, "resistivity_times_mean_free_path_along_best_axis_1e-16_ohm_m2": 28.8, "resistivity_times_mean_free_path_along_worst_axis_1e-16_ohm_m2": 93.9}, "structure": {"cell": {"a": 4.119, "b": 4.829, "c": 11.35}, "sites": [["Sr", "2a", 0, 0, 0], ["Sr", "2b", 0.5, 0, 0.275], ["Ge", "2a", 0, 0, 0.7045], ["Si", "2b", 0.5, 0, 0.5704]], "relaxed_in": "r²SCAN", "starting_structure": "a calculated one from the Open Quantum Materials Database"}, "ground_state": {"method": "r²SCAN", "program": "dft", "energy_above_hull_meV_per_atom": 6, "magnetic_order": "none"}, "notes_on_the_results": {"notes": ["The plasma frequency is 3.00 eV along a, 2.21 along b and 1.42 along c, with a root mean square of 2.30. On their own k-mesh, these sums have 0.27 states per eV and atom at the Fermi level.", "The resistivity times λ is 28.8 × 10⁻¹⁶ Ω m² along a, 48.4 along b and 93.9 along c, with a harmonic mean of 45.4."]}, "run_times": {"this_property": ["r²SCAN single point with band energies, 3 runs (4 atoms, 384 k-points): from 15 s (bands at 126 k-points) to 24 s (bands at 320 k-points) on 4 vCPUs (AMD EPYC), summing to 61 s.", "BoltzTraP2, band interpolation and Boltzmann transport, 2 runs (4 atoms, 3 bands): 3 s (126 irreducible k-points) and 3 s (288 irreducible k-points) on 4 vCPUs (AMD EPYC).", "Together these used 4.5 vCPU-minutes."]}}